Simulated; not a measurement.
{"formula": "TlAg3HfTe4", "space_group": "P-43m", "property": "refractive index and optical absorption", "method": {"name": "r²SCAN+rVV10 by independent particles, moved to HSE06's gap, without excitons, local fields, phonons or spin–orbit coupling", "program": "dft", "known_error": "In our tests on 54 crystals with direct gaps over 1.2 eV, it missed the refractive index measured below the gap by 3% on average, while Abbe numbers were about a quarter too high, and absorption near the edge was often only half the measured."}, "notes": ["If p, d or f levels of Tl and Te form a band edge, spin–orbit coupling mixes them, which can brighten a weak or forbidden transition, though not one that parity forbids.", "The onsets share the error of HSE06's gap. In our tests on 56 compounds of Tl, Pb or Bi, HSE06 without spin–orbit coupling missed the measured gap by 0.5 eV on average, and was usually too wide.", "Coordinates of k are in the reciprocal axes of the conventional cell.", "The remaining notes are on the crystal's structure and ground state.", "r²SCAN+rVV10 puts Cu's and Ag's filled d levels too high, so such a compound's gap is typically 0.6 to 1.1 eV too narrow, and can close.", "With spin–orbit coupling a gap in r²SCAN+rVV10 is usually too narrow, so it needn't be nearer the real one than the gap without."], "caution": "Some of these results are doubtful; see the notes after them.", "values": {"refractive_index_at_long_wavelengths": 2.68, "electronic_permittivity": 7.19, "refractive_index_at_589_nm": 3.01, "abbe_number": null, "onset_of_direct_absorption_at_1_per_μm_eV": 2.78, "onset_above_band_gap_eV": 0.43, "onset_of_direct_absorption_at_10_per_μm_eV": 3.04, "direct_absorption_at_589_nm_per_μm": 0, "efficiency_of_an_ideal_solar_cell_0.5_μm_thick_by_direct_absorption_percent": 6.1}, "structure": {"cell": {"a": 6.764}, "sites": [["Tl", "1a", 0, 0, 0], ["Ag", "3c", 0, 0.5, 0.5], ["Hf", "1b", 0.5, 0.5, 0.5], ["Te", "4e", 0.2687, 0.2687, 0.2687]], "relaxed_in": "r²SCAN+rVV10", "starting_structure": "a calculated one from the Open Quantum Materials Database"}, "ground_state": {"method": "r²SCAN+rVV10", "program": "dft", "energy_above_hull_meV_per_atom": 118, "magnetic_order": "none"}, "notes_on_the_results": {"notes": ["Every transition is moved up by 0.42 eV, which makes the least direct gap 2.74 eV, as in HSE06. The band gap in HSE06 is 2.35 eV, and without phonons nothing is absorbed between the two.", "The transition across r²SCAN+rVV10's least direct gap, at a point near k = (0.5, 0.08, 0), is weak: its Kane energy 2|p|²/m is 0.18 eV, as a mean over polarisations. The first transition at that point whose mean Kane energy is 1 eV or more lies 0.57 eV higher.", "Up to 10 eV, the mean ε₂, smoothed by 0.1 eV, has peaks of 15 at 3.9 eV, 7.6 at 5.6 eV and 7.3 at 6.9 eV.", "The index rises by 0.3590 from 656 to 486 nm, for an Abbe number of 5.6, which doesn't count, since the crystal absorbs at or near those wavelengths.", "Sunlight (AM1.5G) offers 8.2 mA/cm² above the band gap of 2.35 eV, of which a film 500 nm thick on a mirror, with no reflection at its front, absorbs 3.3 by direct transitions. With only the radiative loss of a perfect absorber with that gap, a film's efficiency would be 6.1%. With so indirect a gap a real film also absorbs with a phonon's help, as silicon does, and could be far more efficient.", "Spin–orbit coupling, which is left out, narrows the least direct gap by 0.20 eV, and may move the onsets by as much."]}, "run_times": {"this_property": ["HSE06 single point with band energies (9 atoms, 32 k-points, bands at 1 k-point): 21 s on 16 vCPUs (Intel Xeon).", "r²SCAN+rVV10 single point with independent-particle optics (9 atoms, 54 k-points, 139 bands, k·p interpolation between the k-points): 48 s on 4 vCPUs (Intel Xeon).", "r²SCAN+rVV10 single point with independent-particle optics (9 atoms, 54 k-points, 1 k-point for the optics, 24 empty bands): 36 s on 4 vCPUs (Intel Xeon).", "Together these used 11 vCPU-minutes."]}}